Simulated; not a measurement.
{"formula": "Gd3IrGa2AlGe2", "space_group": "Amm2", "property": "electric field gradients and quadrupole couplings", "method": {"name": "r²SCAN", "program": "dft", "known_error": "These runs use the DFT code's usual PAW data, as the ground state did."}, "notes": ["The gradients are for atoms at rest. Vzz is the tensor's principal value of largest size. A coupling is the size of eQVzz/h, for the isotope's tabulated quadrupole moment Q (Stone, IAEA, INDC(NDS)-0833, 2021). A site's number counts its element's sites in the structure's order.", "Spin–orbit coupling is left out, which can move the gradients at and beside Gd and Ir. In our tests it moved some heavy elements' by next to nothing, and Bi's in Bi₂Se₃ by over half.", "The gradient at Gd1 and Gd2 is less sure than the known error says: in our tests on three metals, Gd's was 0.4 to 1.6 times the measured one.", "The gradients are those of the magnetic state, whose order, uneven filling of the orbitals or slight distortion can give a site a gradient or an asymmetry that the structure's symmetry forbids. Where it makes a site's atoms differ, the largest is given. An NQR line leaves out the hyperfine field of that order, which would split it.", "The remaining notes are on the crystal's structure and ground state.", "r²SCAN can choose the wrong magnetic order in a metal."], "caution": "Some of these results are doubtful; see the notes after them.", "values": {"sites": {"Gd1": {"Vzz_1e21_V_per_m2": 4.33, "asymmetry": 0.21, "isotope": "155Gd", "quadrupole_coupling_size_MHz": 133, "highest_NQR_line_MHz": 67.0}, "Gd2": {"Vzz_1e21_V_per_m2": 4.89, "asymmetry": 0.96, "isotope": "155Gd", "quadrupole_coupling_size_MHz": 150, "highest_NQR_line_MHz": 85.9}, "Ir": {"Vzz_1e21_V_per_m2": -7.72, "asymmetry": 0.0, "Vzz_axis": "along c (towards a neighbouring Gd)", "isotope": "191Ir", "quadrupole_coupling_size_MHz": 152, "highest_NQR_line_MHz": 76.1}, "Ga": {"Vzz_1e21_V_per_m2": -9.72, "asymmetry": 0.35, "isotope": "69Ga", "quadrupole_coupling_size_MHz": 40.2, "highest_NQR_line_MHz": 20.5}, "Al": {"Vzz_1e21_V_per_m2": -3.67, "asymmetry": 0.3, "isotope": "27Al", "quadrupole_coupling_size_MHz": 13.0, "highest_NQR_line_MHz": 3.84}, "Ge": {"Vzz_1e21_V_per_m2": -11.9, "asymmetry": 0.26, "isotope": "73Ge", "quadrupole_coupling_size_MHz": 56.5, "highest_NQR_line_MHz": 9.36}}}, "structure": {"cell": {"a": 4.241, "b": 12.186, "c": 6.977}, "sites": [["Gd", "2a", 0, 0, 0], ["Gd", "4d", 0, 0.2073, 0.3855], ["Ir", "2a", 0, 0, 0.583], ["Ga", "4e", 0.5, 0.115, 0.7024], ["Al", "2b", 0.5, 0, 0.3653], ["Ge", "4e", 0.5, 0.1646, 0.0923]], "relaxed_in": "r²SCAN", "starting_structure": "a calculated one from the Open Quantum Materials Database"}, "ground_state": {"method": "r²SCAN", "program": "dft", "energy_above_hull_meV_per_atom": 9, "magnetic_order": "antiferromagnetic", "kind_of_order_is_decided_in_this_method": false}, "notes_on_the_results": {"notes": ["By Löwdin's projections in the DFT code, Ir's d orbitals hold 8.02 electrons, and dxy + dx²−y² − (dxz + dyz)/2 − dz² is −0.11, with z along the axis of Vzz. These counts move charge from anions to cations, so they compare only between sites with like neighbours, and to about 0.03 electron. A positive imbalance makes Vzz more positive, but uneven p orbitals, which aren't counted, often outweigh it.", "The gradient at Ir is less sure than the known error says.", "At Gd1, Gd2, Ga, Al and Ge, a coarser mesh of k-points may change the gradient by up to a quarter, or by 0.04 × 10²¹ V/m² where it is small.", "Where the asymmetry is near 1, Vzz's sign and axis say little.", "The remaining notes are on the crystal's structure and ground state.", "The magnetic order is undecided, since the lowest states are too close to rank with confidence."]}, "run_times": {"this_property": ["r²SCAN single point with electric field gradients (18 atoms, 576 k-points, spin-polarised): 5.2 min on 16 vCPUs (Intel Xeon).", "r²SCAN single point with electric field gradients on a coarser k-mesh as a check (18 atoms, 240 k-points, spin-polarised): 53 s on 16 vCPUs (Intel Xeon).", "r²SCAN single point (18 atoms, 240 k-points, spin-polarised): 65 s on 16 vCPUs (Intel Xeon).", "Together these used 1.9 vCPU-hours."]}}